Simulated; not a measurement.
{"formula": "Rb2IrF6", "space_group": "P-3m1", "property": "electric field gradients and quadrupole couplings", "method": {"name": "r²SCAN", "program": "dft", "known_error": "These runs use the DFT code's usual PAW data, as the ground state did."}, "notes": ["The gradients are for atoms at rest. Vzz is the tensor's principal value of largest size. A coupling is the size of eQVzz/h, for the isotope's tabulated quadrupole moment Q (Stone, IAEA, INDC(NDS)-0833, 2021).", "Spin–orbit coupling is left out, which can move the gradients at and beside Ir. In our tests it moved some heavy elements' by next to nothing, and Bi's in Bi₂Se₃ by over half.", "The gradients are those of the magnetic state, whose order, uneven filling of the orbitals or slight distortion can give a site a gradient or an asymmetry that the structure's symmetry forbids. Where it makes a site's atoms differ, the largest is given. An NQR line leaves out the hyperfine field of that order, which would split it.", "The gradient at Ir depends on how its open d shell is filled, which spin–orbit coupling, left out here, can change. In our tests on four salts of Fe with nearly degenerate d orbitals, the splittings were mostly 1.6 to 3 times too large.", "The remaining notes are on the crystal's structure and ground state.", "The magnetic orders were compared without spin–orbit coupling, which is strong on Ir, and can change which is lowest.", "r²SCAN can choose the wrong magnetic order, or give one to a crystal that really has none."], "caution": "The crystal's structure or ground state is in some doubt; see the notes after the results.", "structure": {"cell": {"a": 5.952, "c": 4.767}, "sites": [["Rb", "2d", "1/3", "2/3", 0.2887], ["Ir", "1a", 0, 0, 0], ["F", "6i", 0.1581, 0.8419, 0.7756]], "relaxed_in": "r²SCAN", "starting_structure": "a measured one from the Crystallography Open Database"}, "values": {"sites": {"Rb": {"Vzz_1e21_V_per_m2": 0.34, "asymmetry": 0.0, "isotope": "87Rb", "quadrupole_coupling_size_MHz": 1.11, "highest_NQR_line_MHz": 0.556}, "Ir": {"Vzz_1e21_V_per_m2": 44.0, "asymmetry": 0.0, "Vzz_axis": "along c", "isotope": "191Ir", "quadrupole_coupling_size_MHz": 869, "highest_NQR_line_MHz": 435}, "F": {"Vzz_1e21_V_per_m2": 16.7, "asymmetry": 0.2}}}, "ground_state": {"method": "r²SCAN", "program": "dft", "energy_above_hull_meV_per_atom": 0, "magnetic_order": "antiferromagnetic"}, "notes_on_the_results": {"notes": ["By Löwdin's projections in the DFT code, Ir's d orbitals hold 6.73 electrons, and dxy + dx²−y² − (dxz + dyz)/2 − dz² is +0.46, with z along the axis of Vzz. These counts move charge from anions to cations, so they compare only between sites with like neighbours, and to about 0.03 electron. A positive imbalance makes Vzz more positive, but uneven p orbitals, which aren't counted, often outweigh it.", "The gradient at Ir is less sure than the known error says.", "The remaining notes are on the crystal's structure and ground state.", "Learned potentials relaxed some other structures of this formula and put them higher, and DFT didn't calculate them, so one may still be lower.", "Without a U, the gap in r²SCAN of a compound with moments on an open d shell can be several times too narrow.", "We don't give the band gap with spin–orbit coupling, which is in doubt."]}, "run_times": {"this_property": ["r²SCAN single point with electric field gradients (18 atoms, 192 k-points, spin-polarised): 98 s on 4 vCPUs (Intel Xeon).", "r²SCAN single point (18 atoms, 192 k-points, spin-polarised): 12 s on 16 vCPUs (AMD EPYC).", "Together these used 9.7 vCPU-minutes."]}}